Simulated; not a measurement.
{"formula": "Ba2TiS4", "space_group": "P2_1/m", "property": "Seebeck coefficient against doping and temperature", "of": {"carriers": "holes"}, "method": {"name": "Boltzmann equation at a constant relaxation time, on r²SCAN's bands with spin–orbit coupling and without rVV10", "program": "The DFT code and BoltzTraP2 26.3.1", "known_error": "In our only tests with gaps over 1 eV in r²SCAN, on three oxides and TiCoSb, whose gaps reach 2.2 eV, it fell short of all 14 measured coefficients, typically by a third. Our checks add no k-points between the lines that a note describes, so a value can occasionally be off by several times what they show, above all where many bands cross near an edge, as in a supercell."}, "notes": ["Each mass is that of one parabolic band with as many holes and the same conductivity or Seebeck coefficient.", "While one sign of carrier conducts, the coefficient depends on how the relaxation time changes with energy, and not on its length. The second set of values has scattering in proportion to the density of states, which in doped crystals missed measurements by more, nearly always falling short, and sometimes had the wrong sign.", "The highest power factor is sought among the dopings of 10¹⁷ to 10²¹ per cm³ that give the coefficient the carriers' own sign, and leave the Fermi level within 0.5 eV of the gap.", "Doping only moves the Fermi level in the static crystal's bands, which is crude at 10²¹ per cm³. Phonon drag and polarons are left out, and whether the crystal can be so doped or so heated isn't calculated.", "The remaining notes are on the crystal's structure and ground state.", "The gap in r²SCAN+rVV10 is typically 20 to 30% too narrow, by our tests."], "caution": "Some of these results are doubtful; see the notes after them.", "values": {"net_doping_per_cm3": [1e+18, 1e+19, 1e+20, 1e+21], "seebeck_coefficient_microvolt_per_K": {"300 K": [644, 446, 252, 78], "600 K": [714, 516, 318, 124], "900 K": [752, 554, 355, 160]}, "seebeck_coefficient_with_scattering_by_density_of_states_microvolt_per_K": {"300 K": [602, 405, null, 62], "600 K": [680, 482, 284, 93], "900 K": [717, 518, 320, 122]}, "seebeck_coefficient_by_axis_microvolt_per_K": {"best conducting": {"300 K": [647, 448, 254, null], "600 K": [null, null, null, null], "900 K": [null, null, null, null]}, "second": {"300 K": [null, null, null, null], "600 K": [null, null, null, null], "900 K": [null, null, null, null]}, "third": {"300 K": [null, null, null, null], "600 K": [null, null, null, null], "900 K": [null, null, null, null]}}, "conductivity_over_relaxation_time_1e18_per_ohm_m_s": {"300 K": [null, null, null, null], "600 K": [null, null, null, null], "900 K": [null, null, null, null]}, "conductivity_over_relaxation_time_by_axis_1e18_per_ohm_m_s": {"best conducting": {"300 K": [0.042, 0.41, 4.1, null], "600 K": [null, null, null, null], "900 K": [null, null, null, null]}, "second": {"300 K": [null, null, null, null], "600 K": [null, null, null, null], "900 K": [null, null, null, null]}, "third": {"300 K": [null, null, null, null], "600 K": [null, null, null, null], "900 K": [null, null, null, null]}}, "fermi_level_below_the_valence_band_top_eV": {"300 K": [-0.13, -0.07, -0.01, 0.1], "600 K": [-0.32, -0.2, -0.08, 0.08], "900 K": [-0.53, -0.35, -0.17, 0.03]}, "conductivity_mass_in_electron_masses": {"300 K": [null, null, null, null], "600 K": [null, null, null, null], "900 K": [null, null, null, null]}, "seebeck_mass_in_electron_masses": {"300 K": [3.2, 3.2, 3.2, 2.7], "600 K": [2.8, 2.8, 2.7, 2.4], "900 K": [2.5, 2.5, 2.4, 2.2]}, "highest_power_factor_over_relaxation_time_1e10_W_per_m_K2_s": {"300 K": null, "600 K": null, "900 K": null}, "doping_at_that_power_factor_per_cm3": {"300 K": null, "600 K": null, "900 K": null}, "seebeck_coefficient_at_that_power_factor_microvolt_per_K": {"300 K": null, "600 K": null, "900 K": null}, "gap_of_these_bands_eV": 2.64}, "structure": {"cell": {"a": 6.809, "b": 6.763, "c": 8.972, "beta": 109.54}, "sites": [["Ba", "2e", 0.2054, 0.25, 0.0388], ["Ba", "2e", 0.299, 0.25, 0.5794], ["Ti", "2e", 0.791, 0.25, 0.2116], ["S", "2e", 0.5777, 0.25, 0.3582], ["S", "2e", 0.63, 0.25, 0.9462], ["S", "4f", -0.0097, 0.0059, 0.7241]], "relaxed_in": "r²SCAN+rVV10", "starting_structure": "a calculated one from the Alexandria database"}, "ground_state": {"method": "r²SCAN+rVV10", "program": "dft", "energy_above_hull_meV_per_atom": 0, "magnetic_order": "none"}, "notes_on_the_results": {"notes": ["The bands have a gap of 2.64 eV, against a gap of 2.65 eV without spin–orbit coupling.", "Within 0.3 eV of their top, the valence bands have maxima at the zone-boundary point k = (0.5, 0, 0) (one valley). Here k is in the reciprocal axes of the conventional cell. Valleys with a barrier of under 15 meV between them count as one. Where two bands cross, the interpolation can make the crossing look like a valley.", "The sums count the calculated bands' states within 1.2 eV of the band edges, with BoltzTraP2's limit on the Fermi function's argument (fd._FD_XMAX) set to 60. For the second set, our script finds the mean squared velocity at each energy in bins of 0.005 meV, on up to eight randomly shifted k-meshes.", "BoltzTraP2 interpolated the bands from 1,984 k-points that symmetry leaves distinct, and misses further points near the edges by about 4 meV. The crystal's lattice planes lie up to 8.5 Å apart, so each k-point near a band edge was put on a line of 16 across the zone, at right angles to those planes. As a check, the sums were repeated with lines of half as many, and with a Fourier series that is smoother from one line to the next, each time with other random shifts. That changes the given tables of Seebeck coefficients and conductivities by 5% or less, with a coefficient's size taken as at least 86 μV/K and at most 500. Any that it changes by over 5%, or doesn't give, is null, as is an axis's coefficient wherever its conductivity is. So is any mass or power factor that rests on one, or itself changes by over 10%, or whose best doping isn't settled.", "The values without an axis are for grains of all orientations side by side. In so low a symmetry the axes are the conductivity's principal ones, which are found anew at each doping and temperature. It can conduct under 5% as well along the third as it does at best, so the coefficient there is of little use."]}, "run_times": {"this_property": ["r²SCAN single point, 2 runs (14 atoms): 12 s (24 k-points) and 25 s (96 k-points) on 4 vCPUs (AMD EPYC).", "r²SCAN single point with band energies, 3 runs (14 atoms, 24 k-points): from 9 s (bands at 50 k-points) to 17 s (bands at 86 k-points) on 16 vCPUs (AMD EPYC), summing to 36 s.", "r²SCAN single point with band energies (14 atoms, 24 k-points, bands at 10 k-points): 15 s on 4 vCPUs (AMD EPYC).", "r²SCAN+SOC single point with band energies, 3 runs (14 atoms, 24 k-points): from 33 s (bands at 35 k-points) to 95 s (bands at 147 k-points) on 16 vCPUs, summing to 2.8 min.", "r²SCAN+SOC single point with band energies, 7 runs (14 atoms, 24 k-points): from 96 s to 7.2 min (both of those: bands at 246 k-points) on 16 vCPUs (Intel Xeon), summing to 26 min.", "BoltzTraP2, band interpolation and Boltzmann transport, 3 runs (14 atoms, 20 bands): from 34 s (1,000 irreducible k-points) to 60 s (1,984 irreducible k-points) on 4 vCPUs (AMD EPYC), summing to 2.4 min.", "BoltzTraP2, band interpolation and search for valleys (14 atoms, 20 bands, 269 irreducible k-points): 2 s on 4 vCPUs (Intel Xeon).", "Together these used 8.1 vCPU-hours."]}}